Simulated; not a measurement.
{"material": "amorphous Hf₀.₆Ca₀.₄O₁.₃₇N₀.₁₅ on 4H-SiC", "family": "amorphous insulators on GaN and silicon carbide", "design": {"channel": "4H-SiC", "host": "Hf", "guest": "Ca", "share": 0.4, "nitrogen": 0.1}, "what": "one cell of amorphous Hf₀.₆Ca₀.₄O₁.₃₇N₀.₁₅", "formula": "Ca16Hf24N6O55", "method": "Quenched from the melt with the learned potential PET-MAD, which also gave the vibrations, and relaxed with its cell in r²SCAN (our DFT code). The gap with vibrations is from one snapshot, so its difference from the gap at rest is noisy. A gap is at Γ. It passes over one filled level for every 20 anions, and up to as many empty ones that are spread over fewer than ten atoms. The optical permittivity is from r²SCAN in VASP.", "check_against_measurements": {"summary": "Barriers for holes were compared with 18 photoemission values from three groups, mostly of simple oxides on GaN. A change of insulator within one group's values was 0.63 eV off, against 1.03 eV for predicting no change, but among the metal oxides alone it was hardly better than predicting no change. Barriers for electrons failed the same check (1.6 eV off, no better than no change), and oxynitrides, the interface's own dipole and the other properties are unchecked.", "properties": {"barrier for holes": {"bar": "missed, with an error in a change of 0.63 eV, where 0.5 was allowed and predicting no change gives 1.03", "least_change_taken_as_resolved": "0.65 eV"}}, "failed": {"barrier for electrons": "an error in a change of 1.63 eV, against a bar of 0.50 and 1.60 for predicting no change"}}, "known_limit": "Against 12 measured cases on GaN and SiC, ten of this method's conduction edges were within about 0.8 eV, as often high as low. MgO's was about 3 eV too low, and that of an oxide of Al and Ti 1.5 eV too high. So a change in the barrier for electrons between insulators was no better than predicting none.", "caveats": ["By our own rule, a cell is partly crystallised if its cations' strongest Bragg peak is over half a perfect crystal's. Glassy ones have 0.15 to 0.4 of it, and some lie between.", "The hybrid's gaps of these glasses can miss those of real films by about 2 eV either way. Silica's is 9.9 eV against a measured 8.9 (Afanas'ev and Stesmans, 2000), and MgO's barriers on GaN are 2.3 eV for holes and 0.1 for electrons, against a measured 1.2 and 2.8 (Supardan and colleagues, 2019)."], "quench_ps": 13.8, "partly_crystallised": false, "density_g_cm3": 7.008, "optical_permittivity_zz": 4.053, "gap_ev": {"r2scan": 3.944, "hse06": 4.769, "dielectric_dependent_pbe0": 5.483, "dielectric_dependent_pbe0_with_vibrations": 5.256}, "cations": {"Ca": {"anions_around": 6.062, "median_bond_angstrom": 2.38}, "Hf": {"anions_around": 5.958, "median_bond_angstrom": 2.096}}, "largest_force_left_ev_angstrom": 0.027, "structure_from_learned_potential": {"lattice_angstrom": [[11.194, 0.0, 0.0], [0.0, 11.194, 0.0], [0.0, 0.0, 11.194]], "sites_fractional": [["O", 0.3958, 0.414, 0.7688], ["Ca", 0.2604, 0.5749, 0.7666], ["Hf", 0.1947, 0.4374, 0.4973], ["Ca", 0.2338, 0.8706, 0.7826], ["O", 0.2894, 0.2425, 0.0731], ["O", 0.8044, 0.414, 0.6509], ["O", 0.1942, 0.6127, 0.4618], ["Ca", 0.006, 0.2805, 0.3188], ["Ca", 0.8046, 0.0896, 0.1596], ["Hf", 0.4642, 0.8912, 0.0261], ["O", 0.414, 0.0592, 0.9668], ["O", 0.6478, 0.2391, 0.1728], ["Ca", 0.2239, 0.0159, 0.5237], ["Hf", 0.485, 0.456, 0.9247], ["O", 0.4249, 0.2789, 0.2618], ["O", 0.6567, 0.5437, 0.5324], ["O", 0.4135, 0.1315, 0.4879], ["O", 0.4456, 0.8907, 0.4206], ["Hf", 0.0061, 0.8961, 0.9781], ["N", 0.5996, 0.8754, 0.9227], ["Hf", 0.788, 0.4376, 0.4482], ["Ca", 0.7367, 0.727, 0.5392], ["O", 0.1537, 0.4478, 0.6728], ["O", 0.1873, 0.0623, 0.7321], ["O", 0.9864, 0.4071, 0.4933], ["Hf", 0.7297, 0.3992, 0.1522], ["O", 0.3782, 0.891, 0.6354], ["Hf", 0.579, 0.899, 0.2934], ["O", 0.3963, 0.6388, 0.3404], ["Ca", 0.5157, 0.7593, 0.7682], ["N", 0.9622, 0.8883, 0.7943], ["O", 0.6427, 0.4476, 0.3198], ["Hf", 0.8697, 0.7926, 0.225], ["O", 0.4945, 0.0172, 0.1784], ["O", 0.9288, 0.6724, 0.5818], ["O", 0.7527, 0.6472, 0.2067], ["O", 0.4067, 0.6444, 0.6297], ["Ca", 0.2165, 0.113, 0.9411], ["O", 0.8997, 0.116, 0.3356], ["O", 0.6503, 0.0234, 0.4294], ["N", 0.5856, 0.5475, 0.8031], ["Hf", 0.7635, 0.5102, 0.8122], ["Hf", 0.035, 0.7885, 0.4899], ["O", 0.8603, 0.4159, 0.2793], ["Hf", 0.2416, 0.6972, 0.0168], ["O", 0.1942, 0.3745, 0.323], ["Ca", 0.586, 0.2369, 0.3768], ["O", 0.6319, 0.863, 0.6373], ["O", 0.2, 0.2481, 0.5286], ["Ca", 0.7555, 0.9125, 0.7917], ["O", 0.1977, 0.0998, 0.3213], ["N", 0.1023, 0.6988, 0.9056], ["Hf", 0.7123, 0.2361, 0.654], ["O", 0.5768, 0.1092, 0.6907], ["O", 0.2116, 0.8347, 0.4239], ["O", 0.1584, 0.5696, 0.1377], ["O", 0.0154, 0.0848, 0.9261], ["O", 0.5613, 0.5099, 0.1002], ["O", 0.9752, 0.2349, 0.7521], ["Ca", 0.2982, 0.4211, 0.1544], ["O", 0.2676, 0.7812, 0.1739], ["O", 0.3699, 0.418, 0.5193], ["O", 0.5319, 0.7706, 0.1568], ["O", 0.6196, 0.7428, 0.3786], ["O", 0.7611, 0.2679, 0.4766], ["Hf", 0.5707, 0.6157, 0.2656], ["Hf", 0.3564, 0.7469, 0.4869], ["Hf", 0.8496, 0.0195, 0.4664], ["Hf", 0.189, 0.6656, 0.2867], ["O", 0.5649, 0.3196, 0.6019], ["Ca", 0.1487, 0.937, 0.2288], ["Hf", 0.2975, 0.224, 0.3764], ["O", 0.78, 0.494, 0.9903], ["Ca", 0.3695, 0.2483, 0.6547], ["O", 0.8558, 0.8459, 0.4191], ["Ca", 0.9762, 0.5674, 0.0282], ["O", 0.7359, 0.9136, 0.2143], ["O", 0.8754, 0.2822, 0.0775], ["Ca", 0.6937, 0.703, 0.016], ["Hf", 0.8797, 0.2069, 0.9196], ["O", 0.7382, 0.2841, 0.8267], ["Hf", 0.5097, 0.4889, 0.6273], ["N", 0.0304, 0.7411, 0.3023], ["O", 0.9576, 0.5118, 0.8087], ["O", 0.1796, 0.9166, 0.0019], ["O", 0.796, 0.687, 0.7964], ["O", 0.1348, 0.7478, 0.6561], ["O", 0.7787, 0.0696, 0.947], ["Hf", 0.9847, 0.7069, 0.7576], ["O", 0.3327, 0.5413, 0.9724], ["O", 0.9638, 0.9452, 0.1481], ["O", 0.895, 0.7547, 0.0425], ["Hf", 0.9868, 0.3925, 0.6751], ["Hf", 0.0083, 0.0459, 0.7113], ["Ca", 0.5931, 0.1111, 0.8863], ["N", 0.0184, 0.972, 0.5424], ["O", 0.8215, 0.0816, 0.6444], ["Hf", 0.4553, 0.1872, 0.1066], ["O", 0.5188, 0.2866, 0.9691], ["O", 0.3666, 0.7785, 0.9114], ["Hf", 0.5225, 0.9853, 0.5652]]}, "structure_after_r2scan": {"lattice_angstrom": [[11.373, 0.025, -0.278], [0.025, 10.914, 0.08], [-0.278, 0.08, 11.25]], "sites_fractional": [["O", 0.3921, 0.4222, 0.7668], ["Ca", 0.261, 0.5839, 0.7693], ["Hf", 0.1864, 0.4365, 0.5097], ["Ca", 0.2359, 0.8754, 0.7745], ["O", 0.2974, 0.2521, 0.056], ["O", 0.8062, 0.4173, 0.6465], ["O", 0.1966, 0.618, 0.4678], ["Ca", 0.0129, 0.2793, 0.3164], ["Ca", 0.8123, 0.0868, 0.1579], ["Hf", 0.4671, 0.893, 0.0196], ["O", 0.4168, 0.0647, 0.959], ["O", 0.6502, 0.2403, 0.166], ["Ca", 0.2124, 0.0313, 0.5265], ["Hf", 0.484, 0.4624, 0.9219], ["O", 0.424, 0.2838, 0.255], ["O", 0.6476, 0.541, 0.5298], ["O", 0.4191, 0.1391, 0.4845], ["O", 0.4518, 0.884, 0.413], ["Hf", 0.0096, 0.8899, 0.9845], ["N", 0.5986, 0.8787, 0.9213], ["Hf", 0.787, 0.4371, 0.4481], ["Ca", 0.7401, 0.7234, 0.5446], ["O", 0.1516, 0.4496, 0.6815], ["O", 0.1819, 0.0677, 0.737], ["O", 0.9906, 0.4012, 0.4981], ["Hf", 0.7333, 0.4072, 0.1522], ["O", 0.3773, 0.9044, 0.6302], ["Hf", 0.5847, 0.8991, 0.2912], ["O", 0.4085, 0.6282, 0.3497], ["Ca", 0.5102, 0.7654, 0.7633], ["N", 0.9577, 0.8906, 0.8001], ["O", 0.6451, 0.4421, 0.3188], ["Hf", 0.869, 0.783, 0.2248], ["O", 0.4953, 0.0202, 0.1749], ["O", 0.9334, 0.6584, 0.5807], ["O", 0.7543, 0.6329, 0.2029], ["O", 0.3996, 0.6515, 0.6262], ["Ca", 0.2162, 0.1126, 0.9418], ["O", 0.8982, 0.12, 0.3386], ["O", 0.6518, 0.021, 0.4267], ["N", 0.584, 0.5535, 0.8015], ["Hf", 0.7588, 0.5083, 0.8083], ["Hf", 0.0381, 0.7789, 0.4897], ["O", 0.8597, 0.4106, 0.2868], ["Hf", 0.2378, 0.7047, 0.0236], ["O", 0.1933, 0.406, 0.3234], ["Ca", 0.5929, 0.2296, 0.3605], ["O", 0.6276, 0.8552, 0.6334], ["O", 0.2004, 0.2473, 0.5242], ["Ca", 0.7519, 0.9118, 0.7902], ["O", 0.1987, 0.1219, 0.315], ["N", 0.0947, 0.7077, 0.9142], ["Hf", 0.7134, 0.2355, 0.6557], ["O", 0.5908, 0.0985, 0.6915], ["O", 0.2034, 0.8491, 0.431], ["O", 0.1482, 0.5545, 0.1188], ["O", 0.0203, 0.0844, 0.9388], ["O", 0.563, 0.511, 0.0978], ["O", 0.9757, 0.238, 0.7582], ["Ca", 0.3009, 0.4248, 0.1434], ["O", 0.2506, 0.7542, 0.1968], ["O", 0.3639, 0.4102, 0.5199], ["O", 0.5259, 0.7687, 0.1558], ["O", 0.6355, 0.7396, 0.3707], ["O", 0.7514, 0.2662, 0.4802], ["Hf", 0.5672, 0.6115, 0.2683], ["Hf", 0.3498, 0.7479, 0.4755], ["Hf", 0.8509, 0.0181, 0.4658], ["Hf", 0.168, 0.624, 0.2838], ["O", 0.5625, 0.3211, 0.6239], ["Ca", 0.1594, 0.9355, 0.2378], ["Hf", 0.3066, 0.2417, 0.378], ["O", 0.7756, 0.4981, 0.987], ["Ca", 0.3753, 0.2467, 0.6628], ["O", 0.8636, 0.8417, 0.4167], ["Ca", 0.9722, 0.5632, 0.0204], ["O", 0.7365, 0.9112, 0.2115], ["O", 0.8808, 0.2866, 0.0807], ["Ca", 0.689, 0.6974, 0.0181], ["Hf", 0.887, 0.2099, 0.9242], ["O", 0.7464, 0.2919, 0.826], ["Hf", 0.5047, 0.4938, 0.6233], ["N", 0.0205, 0.7098, 0.3089], ["O", 0.9541, 0.5111, 0.8173], ["O", 0.1862, 0.9103, 0.0203], ["O", 0.7955, 0.6885, 0.7784], ["O", 0.1313, 0.7437, 0.6644], ["O", 0.7861, 0.0708, 0.9454], ["Hf", 0.9823, 0.708, 0.7585], ["O", 0.3344, 0.5484, 0.9734], ["O", 0.9716, 0.9361, 0.1565], ["O", 0.8883, 0.7536, 0.0418], ["Hf", 0.9844, 0.3991, 0.68], ["Hf", 0.0034, 0.0464, 0.7129], ["Ca", 0.5988, 0.1142, 0.8875], ["N", 0.0163, 0.9705, 0.5485], ["O", 0.8245, 0.0794, 0.642], ["Hf", 0.4595, 0.192, 0.0985], ["O", 0.5236, 0.2899, 0.9613], ["O", 0.3617, 0.7821, 0.9105], ["Hf", 0.5216, 0.9844, 0.5588]]}, "run_times": ["r²SCAN and HSE06 on the channel's crystal in our DFT code (8 atoms): 8 s on 16 vCPUs (Intel Xeon).", "melt, quench and vibrations of the glass with PET-MAD, 6 runs (101 atoms): 1,464 to 1,918 s each on 4 vCPUs (AMD EPYC).", "r²SCAN relaxation of the glass in our DFT code, 6 runs (101 atoms): 268 to 666 s each on 16 vCPUs (Intel Xeon).", "levels of the glass in our DFT code, once with HSE06 and twice with dielectric-dependent PBE0, 6 runs (101 atoms): 669 to 1,122 s each on 16 vCPUs (Intel Xeon).", "melt and quench of the insulator on the channel with PET-MAD, 10 runs (280 atoms): 559 to 4,342 s each on 16 vCPUs (AMD EPYC, Intel Xeon).", "r²SCAN relaxation of the stack in our DFT code, 10 runs (376 atoms): 267 to 807 s each on 16 vCPUs (Intel Xeon)."]}